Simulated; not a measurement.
{"formula": "PmZnSbO", "space_group": "P4/nmm", "property": "refractive index and optical absorption", "method": {"name": "r²SCAN by independent particles, moved to HSE06's gap, without excitons, local fields, phonons or spin–orbit coupling", "program": "our DFT code", "known_error": "We have no test with 4f electrons held in the core, and in our tests on 54 other crystals with direct gaps over 1.2 eV, it missed the refractive index measured below the gap by 3% on average."}, "notes": ["If p, d or f levels of Sb form a band edge, spin–orbit coupling mixes them, which can brighten a weak or forbidden transition, though not one that parity forbids. The 4f electrons of Pm are held in the core, so every transition from or to them is missing, and the real crystal can absorb light below these onsets.", "The onsets share the error of HSE06's gap. In our tests on six semiconductors with 4f electrons in the core, HSE06's gap was narrower than the measured one, mostly an edge of absorption, by 0.35 eV on average and by up to 0.6.", "The remaining notes are on the crystal's structure and ground state.", "Pm is calculated as trivalent, with its 4f electrons held in the core, so their moment and levels are left out. Its PAW file is pslibrary's, regenerated with an added f projector that was set by agreement with VASP.", "With spin–orbit coupling a gap in r²SCAN is usually too narrow, so it needn't be nearer the real one than the gap without.", "The ground state's values with spin–orbit coupling are our DFT code's without it, plus the changes that VASP finds in r²SCAN, since our DFT code can't add it with our PAW files that hold 4f electrons in the core."], "caution": "Some of these results are doubtful; see the notes after them.", "structure": {"origin_choice": 2, "cell": {"a": 4.148, "c": 9.533}, "sites": [["Pm", "2c", 0.25, 0.25, 0.3844], ["Zn", "2a", 0.75, 0.25, 0], ["Sb", "2c", 0.25, 0.25, 0.8175], ["O", "2b", 0.75, 0.25, 0.5]], "relaxed_in": "r²SCAN", "starting_structure": "a guess, made by putting other elements into another crystal's structure, and relaxing or resizing it with learned potentials"}, "values": {"refractive_index_at_long_wavelengths": 3.22, "electronic_permittivity": 10.4, "refractive_index_at_589_nm": 3.74, "refractive_index_at_589_nm_by_polarisation": {"across c": 3.85, "along c": 3.53}, "birefringence_at_long_wavelengths": 0.148, "birefringence_at_589_nm": 0.317, "abbe_number": null, "onset_of_direct_absorption_at_1_per_μm_eV": 2.55, "onset_above_band_gap_eV": 1.66, "onset_of_direct_absorption_at_10_per_μm_eV": 2.74, "direct_absorption_at_589_nm_per_μm": 0.25, "efficiency_of_an_ideal_solar_cell_0.5_μm_thick_by_direct_absorption_percent": 4.7}, "ground_state": {"method": "r²SCAN", "program": "our DFT code", "energy_above_hull_meV_per_atom": 0, "magnetic_order_without_4f_moments": "none"}, "notes_on_the_results": {"notes": ["Every transition is moved up by 0.37 eV, which makes the least direct gap 0.90 eV, as in HSE06. That is also its band gap, to within 0.02 eV.", "The transition across r²SCAN's least direct gap, at Γ, is forbidden or nearly so: its Kane energy 2|p|²/m is under 0.01 eV. The first transition at that point whose mean Kane energy is 1 eV or more lies 1.91 eV higher.", "Direct absorption that is under 1 per μm, but can still matter in a thick piece, begins at the least direct gap of 0.90 eV.", "The polarisations' onsets lie close together: their spread, from where one reaches 1 per μm to where all do, is 0.02 eV.", "Up to 8 eV, the mean ε₂, smoothed by 0.1 eV, has a peak of 26 at 4.1 eV.", "Light of 589 nm lies above the direct gap, so the index there is the real part of a complex one, which we haven't tested and which can change fast with the wavelength. The mean index rises by 0.7159 from 656 to 486 nm, for an Abbe number of 3.8, which doesn't count, since the crystal absorbs at or near those wavelengths.", "Sunlight (AM1.5G) offers 52.1 mA/cm² above the band gap of 0.88 eV, of which a film 500 nm thick on a mirror, with no reflection at its front, absorbs 9.2. With only the radiative loss of a perfect absorber with that gap, a film's efficiency would be 4.7%.", "Spin–orbit coupling, which is left out, narrows the least direct gap by an estimated 0.21 eV, and may move the onsets by as much. The absorption at 589 nm could then be much stronger.", "The remaining notes are on the crystal's structure and ground state.", "The ground state's band edges weren't searched for again with spin–orbit coupling, so its gap with that may be too wide.", "Without spin–orbit coupling, a narrow gap in r²SCAN of a compound of Sb, Te, Hg or Tl can be too wide as well as too narrow."]}, "run_times": {"this_property": ["Our DFT code, HSE06 single point with band energies, 2 runs (8 atoms, 147 k-points): 67 s (bands at 1 k-point) and 1.9 min (bands at 4 k-points) on 16 vCPUs (Intel Xeon).", "Our DFT code, r²SCAN single point with independent-particle optics (8 atoms, 196 k-points, 98-point k-mesh for the optics, 86 bands, k·p interpolation between the k-points): 59 s on 4 vCPUs (Intel Xeon).", "Our DFT code, r²SCAN single point with independent-particle optics (8 atoms, 196 k-points, 1 k-point for the optics, 22 empty bands): 15 s on 4 vCPUs (Intel Xeon).", "Together these used 52 vCPU-minutes."]}}